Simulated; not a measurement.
{"material": "amorphous SiO₂/largely crystalline HfO₂ with an oxide layer of V", "family": "dipole layers between amorphous silica and largely crystalline hafnia", "design": {"dopant": "V", "codopant": null, "share": 50}, "added_cations_1e14_per_cm2": {"V": 7.26}, "method": "Learned potentials made this structure. NEP89 quenched the two films, and PET-MAD relaxed them, and then, with every mass set to 25 u, melted the middle of the stack at 5000 K, held it at 3200 K for 4.5 ps, cooled it to 1400 K in 9 ps and then to 100 K, and relaxed it. r²SCAN at 500 eV (PAW, Γ point, dipole correction) then relaxed it for up to 12 steps, towards 0.12 eV/Å. Atoms tagged 0 stayed where the potentials put them, and those tagged 2 moved as one body. The undoped stacks' and crystalline oxides' values were calculated beforehand in the DFT code, with the same PAW files. A threshold shift is the vacuum step of a blank, which is the same stack with a layer of HfO₂, less this stack's.", "check_against_measurements": "This method missed its check: for six elements, differences between mean shifts were 0.32 V off, where 0.25 was allowed and predicting no change gives 0.44. That supports a large change's direction, and not its size. The other quantities are unchecked. No measured shift was compared for V.", "limits": "There is no silicon channel, gate metal or fixed charge, and the layer was put at the interface by hand. The potentials have no explicit long-range electrostatics. PET-MAD's energies favour large dipoles more than r²SCAN's do, so it probably exaggerates differences between layers. The slab's free faces can set its gap. The melt's height is fixed by an assumed volume for each oxide, which the added thickness mostly repeats.", "note": "This is one small glass. Its step scatters from glass to glass by 0.6 to 1.2 V, depending on the layer, so only the mean of many is a prediction. A state's shares are as the DFT code divides it among the atoms, and another division would give other shares.", "zero_of_the_shifts": "The blank only adds HfO₂ to HfO₂, which should shift nothing, yet its vacuum step lies 0.26 ± 0.05 V from that of the stack with no layer, for an unknown cause. So the zero of these shifts is unsure by about that much, and those from the blank were mostly more negative than the measured ones.", "threshold_shift_of_all_cells_V": {"mean": -0.254, "standard_error": 0.067, "cells": 125, "mean_from_the_stack_with_no_layer": 0.003}, "r2SCAN": {"vacuum_step_hafnia_less_silica_eV": -0.76, "slab_gap_eV": 1.739, "highest_filled_state_shares": {"Si": 0.0, "O": 0.95, "Hf": 0.05, "V": 0.0}, "lowest_empty_state_shares": {"Si": 0.01, "O": 0.26, "Hf": 0.0, "V": 0.72}, "threshold_shift_V": -1.092, "largest_force_left_eV_per_angstrom": 0.102, "dopants": {"V": {"effective_coordination_number": 3.76, "oxygen_bond_angstrom": 1.712, "share_of_its_oxygens_on_Si": 0.34, "share_of_its_oxygens_on_Hf": 0.44}}, "Si_O_Si_bridges": 42, "oxygens_on_one_Si": 12, "O_O_bonds": 0}, "structure_from_the_learned_potentials": {"cell_angstrom": [10.5, 10.5, 30.0], "elements": "Si Si Si O O O O O Si O O O O O O O O O Si O Si O O O Si O O O O O Si O Si O O Si Si O Si Si Si O O O Si O O O Si O O Si O Si Si O O O O O O O O Si O O O Si Si O Si Si Hf O O Hf Hf O Hf O O O O O O Hf O Hf O Hf Hf O O Hf Hf O O O O Hf O O Hf O O O O Hf Hf Hf O Hf O O O O O Hf O O O O O Hf O Hf Hf O Hf O O O Hf O Hf O O O O O Hf O O O O O V O V V V O V O O O O O O O O V V O O V O O O O O O", "tags": "1010001100100101101101001010101101011000111101100110110100011001010110001221222122211212222212121222111211211122111121211121212211112222212111211111111111111111111111111111", "positions_angstrom": [[4.958, 9.465, 10.719], [5.356, 6.507, 5.906], [5.465, 1.698, 9.246], [4.18, 5.397, 5.746], [1.628, 4.806, 5.674], [1.114, 8.47, 7.84], [4.831, 2.764, 10.242], [6.111, 4.745, 11.546], [8.049, 5.33, 6.118], [6.78, 2.412, 8.571], [4.724, 8.477, 19.391], [6.089, 2.103, 6.054], [2.906, 4.525, 7.97], [7.847, 0.296, 12.25], [0.042, 10.028, 6.042], [7.779, 2.842, 11.992], [6.838, 1.501, 15.656], [6.75, 5.894, 5.313], [2.852, 5.599, 9.194], [5.643, 3.592, 16.963], [1.043, 8.726, 6.248], [5.407, 8.179, 9.835], [2.514, 9.02, 5.689], [9.442, 9.755, 8.374], [0.259, 1.853, 9.547], [4.476, 9.098, 7.593], [3.359, 9.487, 10.907], [7.927, 3.803, 6.627], [3.306, 0.356, 14.057], [8.487, 1.21, 6.824], [7.156, 4.178, 12.635], [1.281, 1.174, 10.617], [0.017, 8.71, 8.998], [4.128, 3.424, 12.635], [3.513, 2.834, 6.033], [0.281, 4.785, 10.395], [1.06, 1.127, 12.24], [0.571, 7.324, 5.588], [4.574, 1.642, 6.406], [4.758, 7.742, 8.426], [4.673, 4.026, 11.227], [0.347, 4.968, 11.98], [5.623, 0.31, 10.093], [3.099, 5.498, 16.535], [0.358, 5.767, 6.027], [0.682, 3.383, 9.72], [0.795, 9.088, 10.325], [5.62, 6.753, 7.489], [9.351, 6.058, 8.553], [1.392, 5.826, 9.823], [9.266, 5.02, 9.784], [4.083, 9.208, 6.012], [3.787, 5.114, 10.434], [2.69, 9.908, 15.223], [9.804, 0.37, 7.246], [9.583, 7.45, 9.31], [4.896, 7.964, 5.287], [0.142, 5.61, 7.648], [4.504, 1.344, 8.01], [9.236, 1.574, 10.152], [8.365, 5.092, 13.303], [0.369, 1.413, 7.95], [4.37, 0.25, 5.588], [7.643, 5.003, 14.788], [9.456, 5.36, 5.292], [2.005, 7.52, 12.1], [3.315, 7.041, 8.593], [1.904, 9.007, 11.492], [8.723, 1.584, 11.704], [8.207, 6.273, 7.439], [3.06, 4.377, 6.346], [7.349, 2.369, 7.035], [10.309, 7.577, 19.507], [9.982, 5.192, 24.656], [6.485, 7.999, 24.712], [8.228, 0.002, 20.61], [1.235, 9.15, 24.281], [9.984, 10.442, 24.658], [8.232, 3.899, 24.286], [4.047, 9.973, 16.191], [1.234, 7.68, 22.89], [1.232, 5.155, 22.698], [2.982, 5.192, 24.652], [0.279, 8.28, 17.435], [5.627, 9.266, 12.215], [2.984, 1.316, 23.182], [9.956, 4.193, 19.597], [8.235, 9.149, 24.285], [6.48, 2.749, 24.713], [6.482, 1.313, 23.187], [1.233, 3.9, 24.28], [8.231, 2.428, 22.899], [6.748, 3.875, 20.457], [2.984, 6.566, 23.182], [8.207, 5.144, 20.544], [4.742, 10.405, 22.7], [6.979, 8.985, 21.013], [2.984, 8.002, 24.708], [4.739, 5.156, 22.7], [4.734, 3.9, 24.283], [2.959, 3.738, 21.045], [2.994, 6.236, 21.142], [1.123, 10.475, 20.549], [8.234, 7.679, 22.896], [6.282, 8.41, 17.167], [9.145, 10.286, 16.408], [8.232, 5.152, 22.702], [1.685, 6.799, 16.216], [7.205, 10.449, 17.063], [3.752, 4.026, 17.578], [4.736, 7.68, 22.894], [9.981, 1.314, 23.185], [1.716, 8.592, 20.066], [0.22, 5.425, 16.888], [1.372, 10.079, 12.604], [6.434, 6.351, 20.884], [8.232, 10.403, 22.703], [4.69, 1.056, 20.035], [6.483, 5.19, 24.659], [1.331, 5.97, 14.429], [8.402, 6.727, 19.161], [0.331, 0.249, 18.58], [1.232, 10.405, 22.698], [1.407, 4.79, 20.631], [9.986, 8.001, 24.708], [6.722, 7.946, 19.487], [4.737, 9.15, 24.283], [1.231, 2.429, 22.891], [3.113, 7.256, 19.46], [3.05, 0.048, 18.696], [6.482, 1.13, 20.969], [1.366, 6.218, 19.112], [6.485, 6.563, 23.186], [4.734, 2.43, 22.893], [9.982, 6.564, 23.184], [6.484, 10.44, 24.661], [2.985, 10.442, 24.651], [7.954, 9.602, 18.762], [2.981, 2.752, 24.706], [3.03, 8.06, 17.546], [4.825, 4.499, 20.661], [2.896, 0.935, 21.035], [9.984, 2.751, 24.71], [9.971, 1.134, 21.062], [9.998, 7.414, 13.137], [3.491, 2.781, 15.276], [4.056, 9.534, 17.869], [1.437, 0.122, 16.042], [6.321, 7.876, 15.484], [0.173, 10.011, 17.095], [7.114, 2.812, 16.672], [6.805, 9.508, 14.803], [0.232, 4.031, 17.906], [1.933, 2.2, 13.072], [8.191, 4.099, 16.016], [7.612, 1.857, 17.984], [7.416, 6.516, 15.338], [9.853, 9.134, 20.62], [4.919, 7.42, 14.949], [2.203, 8.409, 15.018], [5.529, 1.226, 13.322], [6.454, 10.404, 13.224], [0.758, 6.485, 12.912], [10.23, 2.75, 17.12], [10.042, 1.544, 12.618], [3.553, 2.145, 13.791], [5.501, 0.184, 18.3], [4.3, 5.469, 18.948], [4.537, 2.826, 19.293], [1.899, 3.676, 18.455], [10.097, 6.266, 21.092], [6.401, 4.119, 14.122]]}, "structure_after_r2SCAN": {"cell_angstrom": [10.5, 10.5, 30.0], "elements": "Si Si Si O O O O O Si O O O O O O O O O Si O Si O O O Si O O O O O Si O Si O O Si Si O Si Si Si O O O Si O O O Si O O Si O Si Si O O O O O O O O Si O O O Si Si O Si Si Hf O O Hf Hf O Hf O O O O O O Hf O Hf O Hf Hf O O Hf Hf O O O O Hf O O Hf O O O O Hf Hf Hf O Hf O O O O O Hf O O O O O Hf O Hf Hf O Hf O O O Hf O Hf O O O O O Hf O O O O O V O V V V O V O O O O O O O O V V O O V O O O O O O", "tags": "1010001100100101101101001010101101011000111101100110110100011001010110001221222122211212222212121222111211211122111121211121212211112222212111211111111111111111111111111111", "positions_angstrom": [[5.017, 9.474, 10.689], [5.356, 6.507, 5.906], [5.476, 1.689, 9.235], [4.18, 5.397, 5.746], [1.628, 4.806, 5.674], [1.114, 8.47, 7.84], [4.817, 2.74, 10.226], [6.215, 4.745, 11.365], [8.049, 5.33, 6.118], [6.78, 2.412, 8.571], [5.422, 8.69, 19.264], [6.089, 2.103, 6.054], [2.906, 4.525, 7.97], [8.031, 0.268, 12.085], [0.042, 10.028, 6.042], [7.874, 2.844, 11.93], [7.429, 1.554, 15.43], [6.75, 5.894, 5.313], [2.865, 5.602, 9.186], [6.218, 3.663, 16.721], [1.043, 8.726, 6.248], [5.444, 8.168, 9.821], [2.514, 9.02, 5.689], [9.442, 9.755, 8.374], [0.355, 1.883, 9.526], [4.476, 9.098, 7.593], [3.415, 9.539, 10.824], [7.927, 3.803, 6.627], [3.664, 0.32, 13.795], [8.487, 1.21, 6.824], [7.293, 4.25, 12.454], [1.397, 1.224, 10.592], [0.017, 8.71, 8.998], [4.302, 3.495, 12.615], [3.513, 2.834, 6.033], [0.342, 4.803, 10.392], [1.195, 1.167, 12.223], [0.571, 7.324, 5.588], [4.574, 1.642, 6.406], [4.758, 7.742, 8.426], [4.753, 4.044, 11.16], [0.533, 4.957, 11.974], [5.692, 0.307, 10.059], [3.686, 5.545, 16.372], [0.358, 5.767, 6.027], [0.756, 3.422, 9.682], [0.805, 9.111, 10.32], [5.62, 6.753, 7.489], [9.351, 6.058, 8.553], [1.409, 5.87, 9.798], [9.313, 5.032, 9.808], [4.083, 9.208, 6.012], [3.813, 5.116, 10.412], [3.237, 9.935, 15.083], [9.804, 0.37, 7.246], [9.579, 7.453, 9.306], [4.896, 7.964, 5.287], [0.142, 5.61, 7.648], [4.504, 1.344, 8.01], [9.342, 1.611, 10.109], [8.54, 5.212, 12.938], [0.369, 1.413, 7.95], [4.37, 0.25, 5.588], [8.031, 5.112, 14.508], [9.456, 5.36, 5.292], [2.151, 7.556, 12.022], [3.315, 7.041, 8.593], [1.976, 9.048, 11.436], [8.857, 1.618, 11.655], [8.207, 6.273, 7.439], [3.06, 4.377, 6.346], [7.349, 2.369, 7.035], [11.041, 7.698, 19.392], [10.743, 5.328, 24.521], [7.246, 8.135, 24.577], [8.975, 0.133, 20.478], [1.996, 9.286, 24.146], [10.745, 10.578, 24.522], [8.993, 4.035, 24.15], [4.619, 10.107, 15.986], [1.995, 7.816, 22.755], [1.993, 5.292, 22.563], [3.743, 5.328, 24.517], [0.941, 8.388, 17.322], [5.716, 9.318, 12.173], [3.745, 1.452, 23.047], [10.643, 4.314, 19.521], [8.996, 9.285, 24.15], [7.241, 2.885, 24.578], [7.244, 1.449, 23.052], [1.994, 4.036, 24.145], [8.992, 2.564, 22.764], [7.488, 4.025, 20.339], [3.745, 6.702, 23.047], [8.932, 5.3, 20.428], [5.503, 10.541, 22.564], [7.735, 9.103, 20.894], [3.745, 8.138, 24.572], [5.5, 5.292, 22.565], [5.495, 4.036, 24.147], [3.713, 3.886, 20.912], [3.769, 6.369, 21.0], [1.865, 10.611, 20.41], [8.995, 7.815, 22.761], [6.931, 8.533, 17.028], [9.753, 10.354, 16.243], [8.994, 5.289, 22.567], [2.263, 6.849, 16.147], [7.843, 10.574, 16.895], [4.403, 4.162, 17.517], [5.497, 7.816, 22.759], [10.742, 1.45, 23.05], [2.442, 8.726, 19.94], [0.769, 5.546, 16.882], [1.477, 10.11, 12.571], [7.13, 6.49, 20.74], [8.994, 10.54, 22.567], [5.439, 1.178, 19.883], [7.244, 5.326, 24.524], [1.626, 6.093, 14.396], [9.124, 6.901, 19.058], [0.951, 0.363, 18.441], [1.993, 10.541, 22.563], [2.161, 4.927, 20.502], [10.748, 8.137, 24.573], [7.42, 8.101, 19.367], [5.498, 9.286, 24.148], [1.992, 2.565, 22.756], [3.851, 7.417, 19.336], [3.661, 0.176, 18.513], [7.225, 1.26, 20.808], [2.119, 6.353, 18.961], [7.246, 6.7, 23.051], [5.495, 2.566, 22.758], [10.744, 6.701, 23.049], [7.245, 10.576, 24.526], [3.746, 10.578, 24.516], [8.584, 9.796, 18.625], [3.742, 2.888, 24.571], [3.731, 8.177, 17.42], [5.57, 4.67, 20.537], [3.653, 1.053, 20.879], [10.745, 2.888, 24.574], [10.728, 1.273, 20.926], [10.213, 7.411, 13.098], [3.815, 2.68, 15.188], [4.687, 9.696, 17.691], [2.023, 0.194, 15.91], [6.86, 7.961, 15.364], [0.774, 10.109, 16.971], [7.695, 2.907, 16.387], [7.255, 9.565, 14.598], [0.883, 4.126, 17.84], [2.121, 2.183, 13.067], [8.746, 4.149, 15.604], [8.232, 2.006, 17.72], [7.947, 6.602, 15.144], [10.585, 9.272, 20.477], [5.432, 7.483, 14.933], [2.772, 8.426, 14.932], [5.844, 1.298, 13.288], [6.674, 10.422, 13.104], [0.979, 6.49, 12.877], [10.816, 2.875, 17.046], [10.176, 1.622, 12.576], [3.792, 2.132, 13.684], [6.124, 0.352, 18.088], [5.019, 5.62, 18.788], [5.28, 2.964, 19.175], [2.563, 3.774, 18.378], [10.856, 6.4, 20.96], [6.677, 4.284, 13.998]]}, "run_times": ["melt and quench of 2 cells with the learned potential PET-MAD, 64 runs (172 atoms): 2,081 to 5,936 s each on 4 vCPUs (AMD EPYC, Intel Xeon).", "r²SCAN relaxation, 128 runs (172 atoms): 104 to 733 s each on 16 vCPUs (AMD EPYC, Intel Xeon).", "HSE06 single point, 4 runs (172 atoms): 557 to 805 s each on 16 vCPUs (AMD EPYC)."]}